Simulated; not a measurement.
{"formula": "CsCeTe2", "space_group": "P6_3/mmc", "property": "effective masses", "method": {"name": "r²SCAN+rVV10 without spin–orbit coupling or phonons, as the bare bands' conductivity masses, averaged over each edge's carriers at 300 K", "program": "The DFT code and BoltzTraP2 26.3.1"}, "notes": ["A carrier's mass is the harmonic mean over directions.", "The distance to the next band is the least at one k-point, among the states within 0.1 eV of the edge.", "The masses are averaged over magnetic domains.", "Spin–orbit coupling on its heavy atoms can change the masses markedly.", "Spin–orbit coupling splits a degenerate valence top, and can make the holes' density-of-states mass lighter.", "The moments are held in their order, which a real crystal may have lost at 300 K. Another order, even of nearly the same energy, can halve or double a heavy mass.", "Values are capped at 50 mₑ. A heavier mass is only rough, and the interpolation's noise can make it far too light.", "The remaining notes are on the crystal's structure and ground state.", "Two compounds that might be among its lowest competing phases, Cs₃Ce₁₁Te₁₈ (structure by analogy, space group C2/m, with 32 atoms in its primitive cell) and CsCe₃Te₅ (structure by analogy, space group Pnma, with 36 atoms in its primitive cell), went uncalculated, so the energy above the hull may be too low.", "r²SCAN leaves the 4f electron of trivalent Ce at the Fermi level, which can make an insulator a metal. A partly filled 4f shell has several states in r²SCAN, and a calculation can end in one that is up to 0.1 eV per atom above the lowest.", "r²SCAN+rVV10 can choose the wrong magnetic order, or give one to a crystal that really has none."], "caution": "Some of these results are doubtful; see the notes after them.", "values": {"electron_mass_mₑ": 19, "electron_masses_by_direction_mₑ": {"in the ab plane": 13, "along c": "over 50"}, "electron_density_of_states_mass_mₑ": 21, "effective_density_of_conduction_states_at_300_K_per_cm3": 2.4e+21, "distance_to_the_next_conduction_band_of_its_spin_eV": 0.0, "hole_mass_mₑ": "over 50", "hole_masses_by_direction_mₑ": {"in the ab plane": "over 50", "along c": "over 50"}, "hole_density_of_states_mass_mₑ": 26, "effective_density_of_valence_states_at_300_K_per_cm3": 3.4e+21, "distance_to_the_next_valence_band_of_its_spin_eV": 0.0}, "structure": {"cell": {"a": 4.682, "c": 17.692}, "sites": [["Cs", "2c", "1/3", "2/3", 0.25], ["Ce", "2a", 0, 0, 0], ["Te", "4f", "1/3", "2/3", 0.5986]], "relaxed_in": "r²SCAN+rVV10", "starting_structure": "a calculated one from the Alexandria database"}, "ground_state": {"method": "r²SCAN+rVV10", "program": "dft", "energy_above_hull_meV_per_atom": 0, "magnetic_order": "antiferromagnetic"}, "notes_on_the_results": {"notes": ["Electrons: 13.1 mₑ in the ab plane and 580 along c, with a harmonic mean of 19.5. Their density-of-states mass, with all bands and valleys, is 20.7 mₑ. Two bands of one spin meet at the edge, to within 5 meV.", "Holes: 140 mₑ in the ab plane and 19000 along c, with a harmonic mean of 210. Their density-of-states mass, with all bands and valleys, is 26.4 mₑ. Two bands of one spin meet at the edge, to within 5 meV.", "The gap of these bands, 1.01 eV, is well under HSE06's, 2.28, so their edges may be other states than the real ones, or have other shapes.", "The conduction band may be cerium's 4f, which r²SCAN misplaces.", "The magnetic cell is twice as large as the crystal's primitive cell. That folds the bands, so the next band can be the same one, brought from another wavevector.", "The remaining notes are on the crystal's structure and ground state.", "Beside the open 4f shell of trivalent Ce, the gap in r²SCAN+rVV10 usually opens at the 4f levels, and one of this size was typically a third of HSE06's in our tests."], "on_the_method": {"known_error": "We have no test on magnets or on bands as narrow as its electrons' and holes', whose masses depend strongly on the functional, and whose real carriers often hop as small polarons."}}, "run_times": {"this_property": ["r²SCAN+rVV10 single point with band energies, 7 runs (16 atoms, 128 k-points, spin-polarised): from 2.1 min (bands at 24 k-points) to 8.8 min (bands at 320 k-points) on 16 vCPUs (Intel Xeon), summing to 36 min.", "BoltzTraP2, band interpolation and Boltzmann transport (16 atoms, 24 bands, 294 irreducible k-points): 11 s on 4 vCPUs (AMD EPYC).", "Together these used 9.5 vCPU-hours."]}}